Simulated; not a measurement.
{"molecule": "CoCp(py)", "what": "How (cyclopentadienyl)(pyridine)cobalt ionises, takes up an electron and breaks into ions, in the gas", "formula": "C10H10CoN", "ligands": {"Cp": "cyclopentadienyl", "py": "pyridine"}, "about": "Each species is calculated as one molecule in vacuum, in its lowest form found. Molecules are chosen to fill series, and some have never been made.", "series": ["The ions of MCp(py), in the gas", "The ions of CoCpL (L neutral), in the gas", "Ions by the loss of Cp from MCp(py), in the gas", "Ions by the loss of Cp from CoCpL (L neutral), in the gas", "Ions by the loss of py from MCp(py), in the gas", "Ions by the loss of L from CoCpL (L neutral), in the gas"], "method": {"program": "PySCF 2.15.1, with density fitting. Our own code converges most of its orbitals, by direct minimisation, moves the atoms, and does some of its sums in a faster order.", "structures": "Relaxed in ωB97X-D3(BJ) and def2-TZVP (def2-SVP on C and H past 12 atoms), with core potentials beyond Kr, and with diffuse s and p functions for an anion. Differences of its forces gave the harmonic vibrations. Hirshfeld's charges and spins rest on spherical, spin-restricted Hartree–Fock atoms in their ground configurations, with fractional fillings.", "search": "A neutral's shapes, conformers and spins were searched with the learned potential OrbMol-v2, and then with DFT. Each ion was relaxed in its likely spins, first in def2-SVP, from the neutral's structure, from forms that the potential proposed and, with up to 8 atoms, from stretched and bent ones. It's the lowest form that any start reached, even if its bonds changed. Other isomers weren't searched for, and may lie lower.", "energies": "Differences of single points on those structures, with all electrons and scalar relativity (X2C), in x2c-TZVPPall with diffuse s, p and d functions (on H, x2c-TZVPall with a diffuse s). Each electronic state is the lowest found in ωB97X-D3(BJ), and the other methods start from it. Open shells are unrestricted, and so is a singlet where that was found to lower it. The main method is ωB97M-V, whose VV10 term is added after convergence, and B2GP-PLYP is a double hybrid. Each species has the spin that is lowest in ωB97M-V, unless all three other functionals put another lower. PBE0, and r²SCAN more so, tend to spread a hole or an extra electron too widely, which makes such ions too stable. An anion counts only if it holds its electron, in ωB97M-V and at its own structure, since the energy of one that doesn't depends on the basis.", "shared_terms": "Every method's value includes the same spin–orbit shift, from two-component X2C with Boettger's screening, in a split-valence basis, with 30% exact and 70% non-collinear Slater exchange, whose spin part is scaled where a transition metal's spin would otherwise change. In tests that scaling itself lowered a state by up to 0.14 eV (2% of an ionisation energy), and which states had it isn't recorded. The shift can also miss much of a degenerate level's lowering, which matters most in small radicals of heavy metals. Adiabatic values and thresholds are for 0 K, with the same unscaled zero-point energies. Vertical ones have none. An affinity is positive where the anion lies below the neutral.", "neutrals_whose_search_was_refined_in_PBE0-D3(BJ)_in_dft": ["CoCp(py)", "Cp", "CoCp", "pyridine"]}, "checks_against_measurements": ["On 24 measured vertical ionisation energies of transition metals' compounds (d⁰ and d¹⁰ halides and oxides, metallocenes and two carbonyls), ωB97M-V is off by a mean of 0.22 eV (2.3%), which passes the limit of 5% that was set beforehand, as do its trends. It had no case like this one, so this counts as unchecked.", "On 23 measured adiabatic ionisation energies of transition metals' compounds (small oxides, carbonyls, Cp compounds and three monofluorides), ωB97M-V is off by a mean of 0.22 eV (2.9%), which passes the limit of 5% that was set beforehand, as do its trends. It had no case like this one, so this counts as unchecked.", "On 36 measured adiabatic electron affinities of transition metals' compounds (mostly oxides and carbonyls, with only two halides), ωB97M-V is off by a mean of 0.20 eV (9.8%), which passes the limit of 12% that was set beforehand, as do its trends. It had no case like this one, so this counts as unchecked.", "On 14 measured vertical detachment energies (two thirds of them of metal halides' closed-shell anions), ωB97M-V is off by a mean of 0.13 eV (2.7%), but that is too few to judge. It gave no value for 1 more. Its mean signed error is -2.0%, and its largest is 0.22 eV. Its differences between related molecules are 17% off, and 5 of the 5 that are clearly not zero have the right sign. The other methods' mean errors are PBE0-D3(BJ) 11.1% on 14, r²SCAN-D4 15.0% on 14, B2GP-PLYP-D3(BJ) 5.4% on 14, CCSD(T) 1.2% on 14.", "On 16 measured thresholds of dissociative ionisation (of halomethanes, three hydrides and three carbonyls), ωB97M-V is off by a mean of 0.25 eV (2.1%), which passes the limit of 3% that was set beforehand, as do its trends. It had no case like this one, so this counts as unchecked.", "Vertical affinities and the other thresholds have no check of their own."], "check_of_the_search": "120 of these molecules, of up to 25 atoms, were drawn at random and calculated again from other starts, with twice the search. Of 63 main-group ones, 59 kept their ionisation energies and adiabatic affinity within 0.05 eV (about 0.5% of an ionisation energy), and in 1 a value changed by over 0.2 eV or only one search found the ion. Of 57 with a transition metal, 54 kept their ionisation energies and adiabatic affinity within 0.05 eV (about 0.5% of an ionisation energy), and in none a value changed by over 0.2 eV or only one search found the ion.", "check_in_a_second_code": "Psi4 1.11 repeated ωB97M-V's single points for 56 small molecules drawn at random, from its own first guess and with no search for the electronic state. Of 99 adiabatic ionisation energies and affinities, 88 agree within 0.02 eV (about 0.2% of an ionisation energy, or 1% of an affinity), and 9 differ by over 0.1 eV. In 8 of those Psi4's total energies are the higher, as they would be if it stopped in a higher state. The median difference is 0.3 meV. ", "doubts": ["Some of these results are doubtful; see the notes after them."], "ionisation": {"vertical_ionisation_energy": {"eV": {"ωB97M-V": 5.43, "PBE0-D3(BJ)": 5.42, "r²SCAN-D4": 5.72, "B2GP-PLYP-D3(BJ)": 5.85}, "agreement": "They agree on its sign, and span 0.43 eV (8% of ωB97M-V's).", "of_which_eV": {"spin–orbit": 0.0}}, "adiabatic_ionisation_energy": {"eV": {"ωB97M-V": 5.44, "PBE0-D3(BJ)": 5.43, "r²SCAN-D4": 5.73, "B2GP-PLYP-D3(BJ)": 5.86}, "agreement": "They agree on its sign, and span 0.43 eV (8% of ωB97M-V's).", "of_which_eV": {"zero-point": 0.04, "spin–orbit": 0.0}}, "the_ion's_relaxation_from_the_neutral's_structure_in_ωB97M-V_eV": -0.02, "the_orbital_that_is_emptied_in_ωB97M-V": {"percent_on": {"Co 3d": 88, "C 2p": 10}, "rms_radius_Å": 1.2, "without_that_electron_it_is_a": "quartet"}}, "attachment": {"vertical_electron_affinity": {"eV": {"ωB97M-V": 0.25, "PBE0-D3(BJ)": 0.28, "r²SCAN-D4": 0.3, "B2GP-PLYP-D3(BJ)": 0.16}, "agreement": "They agree on its sign, and span 0.14 eV (56% of ωB97M-V's).", "of_which_eV": {"spin–orbit": 0.0}}, "adiabatic_electron_affinity": {"eV": {"ωB97M-V": 0.63, "PBE0-D3(BJ)": 0.63, "r²SCAN-D4": 0.66, "B2GP-PLYP-D3(BJ)": 0.53}, "agreement": "They agree on its sign, and span 0.13 eV (21% of ωB97M-V's).", "of_which_eV": {"zero-point": 0.14, "spin–orbit": 0.0}}, "anion's_vertical_detachment_energy": {"eV": {"ωB97M-V": 0.74, "PBE0-D3(BJ)": 0.73, "r²SCAN-D4": 0.66, "B2GP-PLYP-D3(BJ)": 0.6}, "agreement": "They agree on its sign, and span 0.14 eV (19% of ωB97M-V's).", "of_which_eV": {"spin–orbit": 0.0}}, "the_ion's_relaxation_from_the_neutral's_structure_in_ωB97M-V_eV": -0.24, "the_extra_electron's_orbital_in_the_relaxed_anion_in_ωB97M-V": {"percent_on": {"C 2p": 61, "N 2p": 21, "Co 3d": 14}, "rms_radius_Å": 2.2, "without_that_electron_it_is_a": "triplet"}}, "breaking": {"a_threshold_is": "The least energy that an electron has to bring, for two parts at rest in their lowest forms. An ion can appear later than that, since no barrier or rate of breaking is calculated, and attachment happens only at the molecule's resonances, which aren't calculated either. A negative threshold means that the step gives out energy. To break a bond into neutrals or an ion pair, an electron usually has to excite the molecule first, which can take several eV more than the energy given. Only the breaks that are listed were calculated, and another, such as one within a ligand or the loss of H2 or HX, may need less.", "breaks": [{"parts": [{"species": "Co(py)", "name": "(pyridine)cobalt", "spins": {"Co(py)": "quartet", "Co(py)⁺": "triplet", "Co(py)⁻": "triplet"}, "in_ωB97M-V_eV": {"adiabatic ionisation energy": 5.44, "adiabatic electron affinity": 0.61}}, {"species": "Cp", "name": "cyclopentadienyl radical", "spins": {"Cp": "doublet", "Cp⁺": "triplet", "Cp⁻": "singlet"}, "in_ωB97M-V_eV": {"adiabatic ionisation energy": 8.32, "adiabatic electron affinity": 1.78}}], "thresholds": [{"bond dissociation energy at 0 K": "CoCp(py) → Co(py) + Cp", "eV": {"ωB97M-V": 3.54, "PBE0-D3(BJ)": 3.53, "r²SCAN-D4": 3.79, "B2GP-PLYP-D3(BJ)": 4.03}, "agreement": "They agree on its sign, and span 0.50 eV (14% of ωB97M-V's).", "of_which_eV": {"zero-point": -0.15, "spin–orbit": -0.01}}, {"dissociative ionisation": "e⁻ + CoCp(py) → Co(py)⁺ + Cp + 2 e⁻", "eV": {"ωB97M-V": 8.98, "PBE0-D3(BJ)": 9.05, "r²SCAN-D4": 9.5, "B2GP-PLYP-D3(BJ)": 9.16}, "agreement": "They agree on its sign, and span 0.52 eV (6% of ωB97M-V's).", "of_which_eV": {"zero-point": -0.14, "spin–orbit": 0.0}, "dissociation_energy_of_CoCp(py)⁺_into_these_in_ωB97M-V_eV": 3.53}, {"dissociative ionisation": "e⁻ + CoCp(py) → Co(py) + Cp⁺ + 2 e⁻", "eV": {"ωB97M-V": 11.86, "PBE0-D3(BJ)": 11.77, "r²SCAN-D4": 11.98, "B2GP-PLYP-D3(BJ)": 12.21}, "agreement": "They agree on its sign, and span 0.44 eV (4% of ωB97M-V's).", "of_which_eV": {"zero-point": -0.07, "spin–orbit": -0.01}, "dissociation_energy_of_CoCp(py)⁺_into_these_in_ωB97M-V_eV": 6.41}, {"dissociative attachment": "e⁻ + CoCp(py) → Co(py)⁻ + Cp", "eV": {"ωB97M-V": 2.93, "PBE0-D3(BJ)": 2.82, "r²SCAN-D4": 2.91, "B2GP-PLYP-D3(BJ)": 3.56}, "agreement": "They agree on its sign, and span 0.74 eV (25% of ωB97M-V's).", "of_which_eV": {"zero-point": -0.28, "spin–orbit": -0.01}, "dissociation_energy_of_CoCp(py)⁻_into_these_in_ωB97M-V_eV": 3.56}, {"dissociative attachment": "e⁻ + CoCp(py) → Co(py) + Cp⁻", "eV": {"ωB97M-V": 1.76, "PBE0-D3(BJ)": 1.8, "r²SCAN-D4": 2.1, "B2GP-PLYP-D3(BJ)": 2.19}, "agreement": "They agree on its sign, and span 0.43 eV (24% of ωB97M-V's).", "of_which_eV": {"zero-point": -0.15, "spin–orbit": -0.01}, "dissociation_energy_of_CoCp(py)⁻_into_these_in_ωB97M-V_eV": 2.39}, {"ion pair": "e⁻ + CoCp(py) → Co(py)⁺ + Cp⁻ + e⁻", "eV": {"ωB97M-V": 7.2, "PBE0-D3(BJ)": 7.32, "r²SCAN-D4": 7.82, "B2GP-PLYP-D3(BJ)": 7.33}, "agreement": "They agree on its sign, and span 0.62 eV (9% of ωB97M-V's).", "of_which_eV": {"zero-point": -0.13, "spin–orbit": 0.0}}]}, {"parts": [{"species": "CoCp", "name": "(cyclopentadienyl)cobalt", "spins": {"CoCp": "triplet", "CoCp⁺": "quartet", "CoCp⁻": "quartet"}, "in_ωB97M-V_eV": {"adiabatic ionisation energy": 6.74, "adiabatic electron affinity": 0.65}}, {"species": "pyridine", "name": "pyridine", "spins": {"pyridine": "singlet", "pyridine⁺": "doublet"}, "in_ωB97M-V_eV": {"adiabatic ionisation energy": 9.12}, "notes": ["No form of pyridine⁻ was found that holds its electron and lies less than 1 eV above pyridine, in ωB97X-D3(BJ) and without zero-point energy."]}], "thresholds": [{"bond dissociation energy at 0 K": "CoCp(py) → CoCp + pyridine", "eV": {"ωB97M-V": 1.37, "PBE0-D3(BJ)": 1.5, "r²SCAN-D4": 1.82, "B2GP-PLYP-D3(BJ)": 1.59}, "agreement": "They agree on its sign, and span 0.45 eV (33% of ωB97M-V's).", "of_which_eV": {"zero-point": -0.09, "spin–orbit": 0.0}}, {"dissociative ionisation": "e⁻ + CoCp(py) → CoCp⁺ + pyridine + 2 e⁻", "eV": {"ωB97M-V": 8.11, "PBE0-D3(BJ)": 8.14, "r²SCAN-D4": 8.54, "B2GP-PLYP-D3(BJ)": 8.64}, "agreement": "They agree on its sign, and span 0.53 eV (7% of ωB97M-V's).", "of_which_eV": {"zero-point": -0.04, "spin–orbit": 0.0}, "dissociation_energy_of_CoCp(py)⁺_into_these_in_ωB97M-V_eV": 2.67}, {"dissociative ionisation": "e⁻ + CoCp(py) → CoCp + pyridine⁺ + 2 e⁻", "eV": {"ωB97M-V": 10.49, "PBE0-D3(BJ)": 10.44, "r²SCAN-D4": 10.64, "B2GP-PLYP-D3(BJ)": 10.72}, "agreement": "They agree on its sign, and span 0.28 eV (3% of ωB97M-V's).", "of_which_eV": {"zero-point": -0.15, "spin–orbit": 0.0}, "dissociation_energy_of_CoCp(py)⁺_into_these_in_ωB97M-V_eV": 5.05}, {"dissociative attachment": "e⁻ + CoCp(py) → CoCp⁻ + pyridine", "eV": {"ωB97M-V": 0.72, "PBE0-D3(BJ)": 0.69, "r²SCAN-D4": 0.82, "B2GP-PLYP-D3(BJ)": 0.81}, "agreement": "They agree on its sign, and span 0.13 eV (18% of ωB97M-V's).", "of_which_eV": {"zero-point": -0.15, "spin–orbit": 0.0}, "dissociation_energy_of_CoCp(py)⁻_into_these_in_ωB97M-V_eV": 1.35}, {"ion pair": "e⁻ + CoCp(py) → CoCp⁻ + pyridine⁺ + e⁻", "eV": {"ωB97M-V": 9.84, "PBE0-D3(BJ)": 9.64, "r²SCAN-D4": 9.64, "B2GP-PLYP-D3(BJ)": 9.94}, "agreement": "They agree on its sign, and span 0.30 eV (3% of ωB97M-V's).", "of_which_eV": {"zero-point": -0.21, "spin–orbit": 0.0}}]}], "notes": ["In ωB97M-V the lowest dissociative ionisation here is e⁻ + CoCp(py) → CoCp⁺ + pyridine + 2 e⁻, at 8.11 eV. It's the lowest in the other methods too.", "In ωB97M-V the lowest dissociative attachment here is e⁻ + CoCp(py) → CoCp⁻ + pyridine, at 0.72 eV. It's the lowest in the other methods too."]}, "structures": [{"species": "CoCp(py)", "spin": "triplet", "⟨S²⟩_in_ωB97M-V": 2.02, "spins_relaxed": ["singlet", "triplet"], "in_ωB97X-D3(BJ)": {"parts": [{"part": "Co", "count": 1, "Hirshfeld_charge_e": 0.06, "Hirshfeld_spin": 1.85}, {"part": "Cp", "count": 1, "distances_Å": {"Co–C": [2.118, 2.144, 2.145, 2.198, 2.198]}, "Hirshfeld_charge_e": -0.3, "Hirshfeld_spin": 0.1}, {"part": "py", "count": 1, "distances_Å": {"Co–N": 1.988}, "Hirshfeld_charge_e": 0.24, "Hirshfeld_spin": 0.04}], "angles_degrees": {"Cp–Co–N": [148]}, "zero_point_energy_eV": 4.765, "atoms_Å": "Co 0.000 0.000 0.000; C -1.848 -0.943 0.726; C -0.920 -0.846 1.808; C -0.599 0.529 1.990; C -1.329 1.292 1.024; C -2.098 0.372 0.241; H -2.301 -1.860 0.346; H -0.537 -1.675 2.405; H 0.066 0.934 2.754; H -1.347 2.379 0.941; H -2.780 0.636 -0.568; C 1.252 -2.462 -0.827; C 2.112 -3.330 -1.489; C 3.054 -2.803 -2.374; C 3.095 -1.423 -2.559; C 2.195 -0.627 -1.854; N 1.290 -1.131 -1.003; H 0.496 -2.818 -0.124; H 2.040 -4.405 -1.309; H 3.745 -3.459 -2.910; H 3.812 -0.959 -3.239; H 2.195 0.460 -1.970"}}, {"species": "CoCp(py)⁺", "spin": "quartet", "⟨S²⟩_in_ωB97M-V": 3.76, "spins_relaxed": ["doublet", "quartet"], "electronic_energies_of_other_low_spins_over_this_one_eV": {"doublet": {"ωB97M-V": 0.51, "PBE0-D3(BJ)": 0.52, "r²SCAN-D4": 0.24, "B2GP-PLYP-D3(BJ)": 0.64, "note": "This is a mixture of spins (⟨S²⟩ is 1.03 in ωB97M-V), so the pure doublet's gap may differ much."}}, "starts_relaxed": {"by the learned potential": 52, "by DFT": 6}, "in_ωB97X-D3(BJ)": {"parts": [{"part": "Co", "count": 1, "Hirshfeld_charge_e": 0.43, "Hirshfeld_spin": 2.58}, {"part": "Cp", "count": 1, "distances_Å": {"Co–C": [2.124, 2.141, 2.186, 2.221, 2.252]}, "Hirshfeld_charge_e": 0.14, "Hirshfeld_spin": 0.36}, {"part": "py", "count": 1, "distances_Å": {"Co–N": 1.985}, "Hirshfeld_charge_e": 0.42, "Hirshfeld_spin": 0.06}], "angles_degrees": {"Cp–Co–N": [148]}, "zero_point_energy_eV": 4.808, "atoms_Å": "Co 0.000 0.000 0.000; C -0.505 0.500 -2.104; C -0.741 -0.877 -1.807; C -1.736 -0.941 -0.782; C -2.103 0.400 -0.447; C -1.347 1.283 -1.268; H 0.197 0.881 -2.847; H -0.271 -1.729 -2.301; H -2.167 -1.849 -0.360; H -2.844 0.694 0.297; H -1.401 2.373 -1.249; C 1.966 0.412 2.106; C 2.972 1.041 2.825; C 3.441 2.278 2.379; C 2.884 2.838 1.228; C 1.881 2.146 0.565; N 1.429 0.953 0.996; H 1.572 -0.558 2.424; H 3.378 0.566 3.720; H 4.233 2.800 2.923; H 3.221 3.803 0.844; H 1.414 2.544 -0.338"}}, {"species": "CoCp(py)⁻", "spin": "doublet", "⟨S²⟩_in_ωB97M-V": 1.71, "spins_relaxed": ["doublet", "quartet"], "electronic_energies_of_other_low_spins_over_this_one_eV": {"quartet": {"ωB97M-V": 0.18, "PBE0-D3(BJ)": 0.2, "r²SCAN-D4": 0.31, "B2GP-PLYP-D3(BJ)": 0.19}}, "starts_relaxed": {"by the learned potential": 28, "by DFT": 3}, "in_ωB97X-D3(BJ)": {"parts": [{"part": "Co", "count": 1, "Hirshfeld_charge_e": 0.08, "Hirshfeld_spin": 1.8}, {"part": "Cp", "count": 1, "distances_Å": {"Co–C": [2.157, 2.185, 2.185, 2.217, 2.217]}, "Hirshfeld_charge_e": -0.5, "Hirshfeld_spin": 0.07}, {"part": "py", "count": 1, "distances_Å": {"Co–N": 1.934}, "Hirshfeld_charge_e": -0.58, "Hirshfeld_spin": -0.88}], "angles_degrees": {"Cp–Co–N": [164]}, "zero_point_energy_eV": 4.62, "atoms_Å": "Co 0.000 0.000 0.000; C -1.976 -0.526 0.857; C -1.040 -0.390 1.918; C -0.531 0.945 1.898; C -1.157 1.630 0.812; C -2.055 0.724 0.169; H -2.533 -1.431 0.605; H -0.752 -1.173 2.623; H 0.191 1.369 2.597; H -0.996 2.674 0.536; H -2.698 0.950 -0.683; C 1.397 -2.375 -1.006; C 2.310 -3.099 -1.732; C 3.247 -2.447 -2.590; C 3.153 -1.024 -2.624; C 2.213 -0.361 -1.873; N 1.299 -0.990 -1.035; H 0.679 -2.873 -0.349; H 2.303 -4.190 -1.637; H 3.984 -2.998 -3.178; H 3.829 -0.432 -3.252; H 2.146 0.731 -1.904"}}], "notes_on_the_results": {"doubts": ["The double hybrid lies 0.63 eV outside the other functionals' range for e⁻ + CoCp(py) → Co(py)⁻ + Cp. Either side may be wrong, as where one determinant describes a species badly.", "In ωB97M-V, CoCp(py)⁻ is a mixture of spins (⟨S²⟩ is 1.71, against 0.75 for a pure doublet), and no energy is corrected for that.", "The quintet of Co(py)⁻ lies too close to its triplet to be sure of its spin.", "In ωB97M-V, Co(py)⁻ is a mixture of spins (⟨S²⟩ is 2.99, against 2.00 for a pure triplet), and no energy is corrected for that.", "CoCp⁻ keeps 1 imaginary mode, of up to 175i cm⁻¹, which pushing the atoms that way didn't remove.", "In ωB97M-V, CoCp(py)⁻ at the neutral's structure is a mixture of spins (⟨S²⟩ is 1.72, against 0.75 for a pure doublet), and no energy is corrected for that."]}, "run_times": ["ωB97X-D3(BJ) relaxations of a neutral species, with its vibrations, and its single points in four functionals and with spin–orbit coupling, and its ions at that structure, its Hartree–Fock orbitals and its dipole in small fields, in PySCF (22 atoms): 3,491 s on 16 vCPUs (AMD EPYC).", "search over the ions' shapes, conformers and spins, with the learned potential OrbMol-v2, 5 runs (10 to 22 atoms): 28 to 165 s each on 4 vCPUs (AMD EPYC).", "ωB97X-D3(BJ) relaxations of a cation, with its vibrations, and its single points in four functionals and with spin–orbit coupling, in PySCF (22 atoms): 2,583 s on 16 vCPUs (AMD EPYC).", "ωB97X-D3(BJ) relaxations of an anion, with its vibrations, and its single points in four functionals and with spin–orbit coupling, in PySCF (22 atoms): 3,787 s on 16 vCPUs (AMD EPYC).", "search over shapes, conformers and spins, with the learned potential OrbMol-v2 (12 atoms): 53 s on 4 vCPUs (AMD EPYC).", "ωB97X-D3(BJ) relaxations of a neutral species, with its vibrations, and its single points in four functionals and with spin–orbit coupling, and its ions at that structure, its Hartree–Fock orbitals and its dipole in small fields, in PySCF, 2 runs (11 to 12 atoms): 2,353 to 3,875 s each on 8 vCPUs (Intel Xeon).", "ωB97X-D3(BJ) relaxations of a cation, with its vibrations, and its single points in four functionals and with spin–orbit coupling, in PySCF, 2 runs (11 to 12 atoms): 1,841 to 2,150 s each on 8 vCPUs (AMD EPYC, Intel Xeon).", "ωB97X-D3(BJ) relaxations of an anion, with its vibrations, and its single points in four functionals and with spin–orbit coupling, in PySCF, 2 runs (11 to 12 atoms): 4,052 to 4,851 s each on 8 vCPUs (AMD EPYC, Intel Xeon).", "ωB97X-D3(BJ) relaxations of a neutral species, with its vibrations, and its single points in four functionals and with spin–orbit coupling, and its ions at that structure, its Hartree–Fock orbitals and its dipole in small fields, in PySCF, 2 runs (10 to 11 atoms): 519 to 590 s each on 4 vCPUs (AMD EPYC).", "ωB97X-D3(BJ) relaxations of a cation, with its vibrations, and its single points in four functionals and with spin–orbit coupling, in PySCF, 2 runs (10 to 11 atoms): 537 to 1,861 s each on 4 vCPUs (AMD EPYC, Intel Xeon).", "ωB97X-D3(BJ) relaxations of an anion, with its vibrations, and its single points in four functionals and with spin–orbit coupling, in PySCF (10 atoms): 441 s on 4 vCPUs (AMD EPYC).", "ωB97X-D3(BJ) relaxations of an anion, in PySCF (11 atoms): 216 s on 4 vCPUs (AMD EPYC)."]}